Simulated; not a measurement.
{"molecule": "C2F5", "what": "The cross section and rate for the ionisation of pentafluoroethyl radical by electrons, with its polarisability, in the gas", "formula": "C2F5", "smiles": "F[C](F)C(F)(F)F", "about": "Each species is calculated as one molecule in vacuum, in its lowest form found. Molecules are chosen to fill series, and some have never been made.", "series": ["The ions of fluoroethyl radicals, in the gas", "The ions of perfluorinated radicals, in the gas"], "method": {"structure": "The lowest form found of the neutral, a doublet, from starts that the learned potential OrbMol-v2 proposed. It was relaxed in ωB97X-D3(BJ), in PySCF.", "cross_section": "The binary-encounter-Bethe (BEB) model of Kim and Rudd (Phys. Rev. A 50, 3954), a formula with no fitted constant, on the binding and kinetic energies of Hartree–Fock orbitals from PySCF 2.15.1. Those are in def2-TZVP. The level with the largest share (99%) of the orbital that ωB97X-D3(BJ)'s ion lacks is moved to ωB97M-V's vertical ionisation energy, as is any that lies above that, and the others keep Hartree–Fock's energies, which are often too deep. The rates depend strongly on those levels, so they're rougher than the peak. It's the total over all the ions that a collision gives, but leaves out excitation followed by autoionisation. Orbitals of like energies are listed together.", "on_G₀W₀'s_levels": "The same sum, on ωB97X-D3(BJ)'s orbitals in that basis, with their binding energies from PySCF's G₀W₀ (density-fitted, by analytic continuation), and with no level moved. Each estimates a band of the photoelectron spectrum, without spin–orbit coupling, though beyond about 20 eV a real band often breaks up into satellites. Levels that DFT puts deeper than 40 eV only keep DFT's energies, and are marked so. A level's make-up is Löwdin's, in the free atoms' orbitals. Each spin has levels of its own, which only roughly stand for the ion's multiplets.", "dipole_and_polarisability": "ωB97M-V without its VV10 term, in PySCF, with all electrons in x2c-TZVPPall and diffuse functions. The polarisability is the electronic part alone, from the dipole in small static fields."}, "checks_against_measurements": ["On 13 measured peak cross sections of main-group molecules (etchants, CO2 and halides of Si, Ga, Ge and Sn), BEB on Hartree–Fock's levels is off by a mean of 1.54 Å² (20.6%), and it misses the limits that were set beforehand (20% in values, 50% in their differences, and 85% of those with the right sign). Its mean signed error is -9.8%, and its largest is 3.71 Å². Its differences between related molecules are 38% off, and 10 of the 11 that are clearly not zero have the right sign. On those 13, BEB on G₀W₀'s levels is off by 22.7%, and misses the limits too. On 7 more (alcohols, oxides of nitrogen and C2H2), which are too few to judge, the two are off by 12.5% and 20.6%, or 16.1% and 19.5% with a rough value for SiMe4.", "The rates, and the cross sections away from the peak, aren't checked.", "On 240 measured photoelectron bands up to 20 eV, of 50 small closed-shell molecules with no metal (matched in order), G₀W₀ is off by a mean of 0.24 eV (1.6%) and at most 1.0 eV, which passes the limit of 3% that was set beforehand. On 58 measured first bands of closed shells, many with heavy atoms, G₀W₀ is off by a mean of 0.15 eV (1.3%) and at most 0.5 eV, which passes the limit of 3% that was set beforehand. Radicals' aren't checked.", "On 16 measured polarisabilities (of hydrides, halides, three metallocenes and OsO4), ωB97M-V is off by a mean of 0.31 Å³ (3.6%), which passes the limit of 6% that was set beforehand, as do its trends. It had no case like this one, so this counts as unchecked."], "vertical_ionisation_energy_eV": {"ωB97M-V": 10.54, "PBE0-D3(BJ)": 10.74, "r²SCAN-D4": 10.58, "B2GP-PLYP-D3(BJ)": 10.73, "CCSD(T)": 10.67}, "Hartree–Fock_orbitals_[binding_eV,kinetic_eV,electrons]": [[12.8, 65.9, 1, "moved to the ionisation energy"], [16.6, 80.6, 1], [17.1, 81.7, 1], [18.5, 94.3, 4], [18.9, 90.6, 4], [19.2, 88.5, 1], [20.0, 86.4, 5], [20.5, 81.8, 3], [22.2, 78.2, 3], [23.4, 74.6, 4], [23.9, 68.4, 2], [25.8, 80.1, 2], [28.9, 68.4, 1], [29.8, 66.7, 1], [45.3, 105.1, 6], [47.0, 96.7, 2], [48.0, 90.4, 2], [312.9, 436.3, 4], [717.5, 1013.4, 10]], "BEB_cross_section_Å²": {"12 eV": 0.0529, "15 eV": 0.163, "20 eV": 0.463, "30 eV": 2.4, "50 eV": 5.12, "70 eV": 6.44, "100 eV": 7.19, "200 eV": 6.9, "500 eV": 4.71, "1000 eV": 3.04}, "its_peak": {"eV": 126, "Å²": 7.32}, "BEB_rate_coefficient_for_Maxwellian_electrons_m³_per_s": {"kT = 2 eV": {"value": 2.8e-17, "with_the_methods'_highest_and_lowest_ionisation_energies": [2.5e-17, 2.8e-17]}, "kT = 3 eV": {"value": 2.8e-16, "with_the_methods'_highest_and_lowest_ionisation_energies": [2.6e-16, 2.8e-16]}, "kT = 5 eV": {"value": 2.7e-15, "with_the_methods'_highest_and_lowest_ionisation_energies": [2.7e-15, 2.7e-15]}, "kT = 10 eV": {"value": 2.4e-14, "with_the_methods'_highest_and_lowest_ionisation_energies": [2.4e-14, 2.4e-14]}}, "on_G₀W₀'s_levels": {"G₀W₀_levels_[binding_eV,kinetic_eV,electrons,make-up]": [[10.9, 67.7, 1, "52% C 2p, 33% F 2p"], [15.0, 84.8, 1, "76% F 2p"], [15.4, 85.5, 1, "77% F 2p"], [16.0, 96.8, 2, "100% F 2p"], [16.5, 93.5, 5, "99% F 2p"], [17.0, 90.3, 2, "99% F 2p"], [17.6, 86.9, 5, "99% F 2p"], [18.1, 84.2, 2, "94% F 2p"], [18.6, 73.2, 1, "82% F 2p"], [19.5, 71.4, 1, "76% F 2p, 22% C 2p"], [20.4, 83.0, 2, "80% F 2p"], [21.3, 76.4, 4, "72% F 2p"], [21.6, 68.0, 2, "62% F 2p, 30% C 2p"], [23.4, 84.1, 2, "65% F 2p"], [25.9, 69.8, 1, "29% F 2p, 27% C 2s"], [26.4, 68.9, 1, "29% C 2s, 26% F 2p"], [39.0, 105.7, 5, "82% F 2s"], [39.7, 104.9, 1, "80% F 2s"], [40.4, 88.4, 2, "67% F 2s, 24% C 2s", "DFT's"], [40.9, 96.1, 2, "72% F 2s"], [286.3, 435.8, 4, "100% C 1s", "DFT's"], [675.6, 1012.8, 10, "100% F 1s", "DFT's"]], "BEB_cross_section_Å²": {"12 eV": 0.0374, "15 eV": 0.139, "20 eV": 0.894, "30 eV": 3.41, "50 eV": 6.49, "70 eV": 7.9, "100 eV": 8.63, "200 eV": 8.08, "500 eV": 5.43, "1000 eV": 3.48}, "its_peak": {"eV": 118, "Å²": 8.71}, "BEB_rate_coefficient_for_Maxwellian_electrons_m³_per_s": {"kT = 2 eV": 3e-17, "kT = 3 eV": 3.7e-16, "kT = 5 eV": 4e-15, "kT = 10 eV": 3.3e-14}, "agreement": "Its first level, at 10.86 eV, is 3% above ωB97M-V's vertical ionisation energy. Its peak is 19% above that on Hartree–Fock's levels, and its rate at kT = 3 eV is 33% above theirs."}, "in_ωB97M-V": {"dipole_moment_D": 0.48, "mean_polarisability_Å³": 4.64}, "atoms_in_ωB97X-D3(BJ)_Å": "F 0.000 0.000 0.000; C -0.295 0.765 1.033; F 0.408 1.881 1.038; C -1.788 0.966 1.252; F -2.351 1.631 0.230; F -1.991 1.668 2.367; F -2.391 -0.218 1.360", "run_times": ["ωB97X-D3(BJ) relaxations of a neutral species, with its vibrations, and its single points in four functionals and with spin–orbit coupling, and its ions at that structure, its Hartree–Fock orbitals and its dipole in small fields, in PySCF (7 atoms): 630 s on 4 vCPUs (AMD EPYC).", "ωB97X-D3(BJ) single points of a neutral and its cation, with the neutral's Hartree–Fock orbitals and G0W0 levels, in PySCF (7 atoms): 52 s on 4 vCPUs (AMD EPYC)."]}